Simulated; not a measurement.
{"formula": "TlPd2F5", "space_group": "Imma", "property": "orbital make-up of the electronic states", "method": {"name": "r²SCAN, with Löwdin's projections of the states", "program": "our DFT code", "known_error": "In our tests on 61 crystals, our DFT code and VASP agreed within 0.05 eV on a centre and 1 point on a share nine times in ten, but another choice of orbitals often changes a share by 10 to 60% of itself, and typically moves a centre by 0.1 eV, or by 0.3 for an early metal's d and 0.7 for a metal's p."}, "notes": ["Our DFT code projects the states on free atoms' orbitals, made orthogonal by Löwdin's method, and our own script averages over energy, so counts and shares are approximate.", "A shell's centre is the mean energy of the middle 80% of its filled states, over all its element's atoms, and its marks are the means around their 10% and 90% points. Its count includes its share of the bonds, so a formally empty shell has one too.", "What a shell has below the lowest energy that is counted, as in the 2s bands of N, O and F, is left out, so its count can be short.", "Energies are from the valence-band top, and states are counted down to −12 eV, or −17 for Tl 6s. A shell may have gaps between its marks, so its centre is a mean and needn't be a level. Weight in a distant band can pull a mark far out, and the centre too.", "The shares of the highest filled and the lowest empty state are means over any states that are degenerate with them. Those within 0.3 eV can differ, since a flatter band nearby can outweigh that state.", "The rest of the states lies in shells that aren't named, such as most elements' outer s, or in no orbital, as between the atoms. Most metals' empty p shells aren't projected on, so their neighbours' counts and shares take in part of that weight.", "These states are calculated without spin–orbit coupling, which would split Tl 6p.", "The remaining notes are on the crystal's structure and ground state.", "r²SCAN can choose the wrong magnetic order, or give one to a crystal that really has none."], "caution": "The crystal's structure or ground state is in some doubt; see the notes after the results.", "structure": {"cell": {"a": 6.254, "b": 7.756, "c": 10.651}, "sites": [["Tl", "4e", 0, 0.25, 0.6026], ["Pd", "4a", 0, 0, 0], ["Pd", "4c", 0.25, 0.25, 0.25], ["F", "4e", 0, 0.25, 0.9114], ["F", "16j", 0.2323, 0.0708, 0.3809]], "relaxed_in": "r²SCAN", "starting_structure": "a calculated one, made by putting other elements into a structure from the Materials Project or the Crystallography Open Database and relaxing it with the learned potential PET-OMat"}, "values": {"filled_shells": {"Tl 6s": {"electrons_per_atom": 1.9, "centre_eV": -3.64, "lower_mark_eV": -6.4, "upper_mark_eV": -2.5}, "Tl 6p": {"electrons_per_atom": 0.3, "centre_eV": -4.82, "lower_mark_eV": -6.7, "upper_mark_eV": -1.7}, "Pd 4d": {"electrons_per_atom": 8.4, "centre_eV": -2.51, "lower_mark_eV": -6.3, "upper_mark_eV": -1.0}, "F 2p": {"electrons_per_atom": 5.6, "centre_eV": -5.08, "lower_mark_eV": -6.8, "upper_mark_eV": -2.6}}, "shares_within_0.3_eV_of_the_valence_band_top_percent": {"Pd 4d": 83, "F 2p": 11, "the rest": 5}, "shares_within_0.3_eV_of_the_conduction_band_bottom_percent": {"Pd 4d": 70, "F 2p": 22, "Tl 6p": 1, "the rest": 6}, "shares_of_the_highest_filled_state_percent": {"Pd 4d": 82, "F 2p": 13, "the rest": 5}, "shares_of_the_lowest_empty_state_percent": {"Pd 4d": 69, "F 2p": 18, "Tl 6p": 4, "the rest": 9}}, "ground_state": {"method": "r²SCAN", "program": "our DFT code", "energy_above_hull_meV_per_atom": 11, "magnetic_order": "antiferromagnetic"}, "notes_on_the_results": {"notes": ["The remaining notes are on the crystal's structure and ground state.", "Without a U, the gap in r²SCAN of a compound with moments on an open d shell can be several times too narrow."]}, "run_times": {"this_property": ["Our DFT code, r²SCAN single point with density of states (16 atoms, 6×6×6 k-mesh, 12×12×12 k-mesh for the density of states, spin-polarised): 2.0 min on 16 vCPUs (AMD EPYC)."]}}